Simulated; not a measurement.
{"formula": "BP", "crystal": "BP", "space_group": "F-43m", "property": "how much a point defect lowers the lattice thermal conductivity", "of": {"defect": "Cl on P's site", "site": "4c (0.25, 0.25, 0.25)", "charge": 2, "unpaired_electrons": 0, "guest's_distance_from_that_site_in_r²SCAN_Å": 0.0, "masses_amu": {"Cl": 35.4, "P": 31.0}, "1e20_per_cm3_as_percent_of_the_atoms": 0.12}, "series": ["Defects on P's site in BP, at a charge of +2, as scatterers of heat", "Cl on P's site in BP, at each charge, as a scatterer of heat", "Cl on P's site in different crystals, at a charge of +2, as a scatterer of heat"], "method": {"programs": "VASP 6.6.1 for the forces, phono3py 4.13 for three-phonon scattering and the Boltzmann equation, FourPhonon 1.3 for four-phonon scattering, and our own scripts for the sum over the three lowest branches, isotope scattering (by Tamura's formula), relaxations, force constants and T-matrix", "steps": ["The defect's spin and starting structure were taken from a separate search of ours in VASP, among several structures.", "It was relaxed in r²SCAN in supercells of 64 and 216 sites, and from r²SCAN's structure in HSE06 and in PBEsol in 64, each at that method's own lattice constants, in a uniform background charge. Since one k-point can distort a defect in the small supercell, r²SCAN relaxed it there with 4 symmetric ones, and the force that one alone then leaves was taken out of the other two methods' relaxations. Its distances and stretching constants are given for the large supercell in r²SCAN, and for the small one in the other two.", "In each of those, force constants were calculated for the guest and its first neighbours, and for any far-moved or spin-bearing atoms and their neighbours, by moves of ±0.02 Å, with symmetry used for equivalent atoms. In r²SCAN's small supercell that was done for the nearest 17 atoms, out to about the second neighbours, and every method takes the outer ones' part from there. HSE06 and PBEsol take the change from the small supercell to the large one from r²SCAN. Further out, to about 9 Å, the change in the force constants comes from the defect's strain and the pure crystal's third-order constants.", "Each phonon's rate of scattering is the T-matrix's, which holds to all orders for one defect in an endless crystal (after Mingo and others, 2010). It's averaged over the defect's orientations, multiplied by the concentration, and added to the phonon's other rates. A rate that is given for a frequency is a weighted mean over the phonons within about 12% of it, each scaled to it as the fourth power (or within about 20% and as the square, for the pure crystal's). So near a sharp resonance it can be far from the rate at that very frequency. Mass and bonds interfere, so their separate parts don't add up to the whole. A resonance here is a frequency at which one scattering channel's phase shift rises through an odd multiple of π/2, where that channel scatters as strongly as it can. It may be sharp or very broad, and is counted only if the shift goes on by at least 0.1π before it falls back. The shifts are found with the crystal's spectrum smoothed over about 0.2% of its highest frequency, so a resonance that needs a sharper feature of that spectrum, such as a flat band's edge, isn't counted. In 200 tests on coarser grids of frequencies and wavevectors, 96% gave the same result within 3%. In the others the lowest resonance moved by up to 60%, or was found on only one grid.", "The pure crystal was relaxed in each method, at 0 K and with no thermal expansion. HSE06's was relaxed in r²SCAN with the hybrid's change in the forces and stress added, as found in a supercell of 64 atoms.", "Its harmonic force constants come from moving each atom by ±0.02 Å, in r²SCAN in a supercell of 216 atoms. HSE06's and PBEsol's are those, plus the method's own difference from r²SCAN in 64 atoms. Each supercell has one k-point, away from Γ, and a cutoff of 420 eV. The dipoles' long-range part has VASP's Born charges in PBEsol, and the electronic permittivity in r²SCAN from our DFT code.", "Its third- and fourth-order constants were fitted to the forces in small, randomly shaken supercells, in r²SCAN and in PBEsol. HSE06 has no fit of its own. It takes r²SCAN's, with the third order multiplied by 1.04, the ratio of the two methods' cubic forces in one shaken supercell.", "The conductivity is the lattice's alone, with three-phonon, four-phonon and natural isotope scattering, and is a mean over directions unless one is named. Relaxation times were summed over a mesh of 29,791 wavevectors, except in the three lowest branches, which our own script summed over 6,000 distinct ones that crowd towards Γ. There the three- and four-phonon rates are interpolated, with the three-phonon ones near Γ calculated on meshes two and four times as fine. For longer waves than were calculated, both are taken to fall as the square of the frequency. What the full solution of the Boltzmann equation adds to the relaxation times' result was taken from a mesh of 9,261 wavevectors, and the tunnelling between branches was added."], "known_error": "This method missed our pass mark against measurements at 300 K. For 11 impurities that give few free carriers, r²SCAN's added thermal resistivity is typically off by a factor of 1.6, either way, where the mark was 1.5. The worst three are off by 2.5 to 3, and the conductivity itself typically by 22%. Of 21 pairs of their samples that differ clearly, 15 are in the right order. A twelfth impurity gave no result. It's much worse for dopants that give free carriers. For five in Si, 3C-SiC and GaN, the measured added resistivity is typically four times r²SCAN's, and can be far more, probably because the carriers' own scattering is left out. So these values aren't those of a crystal with that many free carriers. The change in the force constants is cut off beyond the nearest atoms, in every method alike. Against r²SCAN's own forces for a frozen sound wave, on ten dopants, that put the bonds' part of the scattering off by about 10% in the middle of the acoustic band, and by a typical factor of 1.5 (2.7 at worst) at the lowest frequencies tested, either way. Against published calculations of 12 defects, r²SCAN's added resistivity is within 40% for nine. For three shallow dopants it's about two to four times smaller than theirs, which we haven't explained."}, "results": {"r²SCAN": {"mean_conductivity_at_300_K_without_free_carriers_W_per_m_K": {"pure": 452, "1e17 per cm³": 448, "1e18 per cm³": 423, "1e19 per cm³": 327, "1e20 per cm³": 155, "1e21 per cm³": 51.8}, "defects_per_cm3_that_lower_it_by": {"a tenth": 1.9e+18, "half": 3.9e+19}, "with_1e20_defects_per_cm3": {"fall_at_300_K_percent": 66, "added_thermal_resistivity_at_300_K_m_K_per_kW": 4.2, "conductivity_at_300_K_with_part_of_the_scattering_W_per_m_K": {"the change of mass alone": 436, "the change of the bonds alone": 160}, "other_conductivities_W_per_m_K": {"at 200 K": {"pure": 903, "with_defects": 237}, "at 400 K": {"pure": 297, "with_defects": 121}, "at 600 K": {"pure": 177, "with_defects": 87.4}, "with boundaries that limit free paths to 20 nm, at 300 K": {"pure": 34.1, "with_defects": 27.2}, "with boundaries that limit free paths to 100 nm, at 300 K": {"pure": 105, "with_defects": 59.9}, "with boundaries that limit free paths to 1000 nm, at 300 K": {"pure": 272, "with_defects": 96.3}}, "below_which_half_of_the_heat_is_carried_by_relaxation_times_at_300_K": {"frequency_THz": {"pure": 5.7}, "free_path_nm": {"pure": 540}}, "mean_scattering_rates_of_phonons_at_300_K_per_ns": {"1.5 THz": {"by_the_defects": 0.37, "by_their_mass_alone": 0.00073, "by_their_bonds_alone": 0.36, "in_the_pure_crystal": 2.3}, "2 THz": {"by_the_defects": 1.4, "by_their_mass_alone": 0.0024, "by_their_bonds_alone": 1.3, "in_the_pure_crystal": 4.8}, "3 THz": {"by_the_defects": 15, "by_their_mass_alone": 0.013, "by_their_bonds_alone": 12, "in_the_pure_crystal": 7.2}, "4 THz": {"by_the_defects": 490, "by_their_mass_alone": 0.048, "by_their_bonds_alone": 330, "in_the_pure_crystal": 6.8}, "6 THz": {"by_the_defects": 55, "by_their_mass_alone": 0.43, "by_their_bonds_alone": 47, "in_the_pure_crystal": 15}, "8 THz": {"by_the_defects": 92, "by_their_mass_alone": 2.5, "by_their_bonds_alone": 86, "in_the_pure_crystal": 36}}}, "lowest_resonance": {"frequency_THz": 4.1}, "the_guest's_neighbours": [{"to": "4 B", "distance_Å": 2.2, "stretching_constant_eV_per_Å2": -2.2}], "P's_neighbours_in_the_pure_crystal": [{"to": "4 B", "distance_Å": 1.96, "stretching_constant_eV_per_Å2": 9.3}], "principal_stiffnesses_against_moving_that_atom_alone_eV_per_Å2": {"Cl": [5.8, 5.8, 5.8], "P in the pure crystal": [23.3, 23.3, 23.3]}}, "HSE06": {"mean_conductivity_at_300_K_without_free_carriers_W_per_m_K": {"pure": 513, "1e17 per cm³": 509, "1e18 per cm³": 481, "1e19 per cm³": 367, "1e20 per cm³": 171, "1e21 per cm³": 58.2}, "defects_per_cm3_that_lower_it_by": {"a tenth": 1.9e+18, "half": 3.6e+19}, "with_1e20_defects_per_cm3": {"fall_at_300_K_percent": 67, "added_thermal_resistivity_at_300_K_m_K_per_kW": 3.9, "conductivity_at_300_K_with_part_of_the_scattering_W_per_m_K": {"the change of mass alone": 492, "the change of the bonds alone": 177}, "other_conductivities_W_per_m_K": {"at 200 K": {"pure": 1010, "with_defects": 263}, "at 400 K": {"pure": 339, "with_defects": 133}, "at 600 K": {"pure": 202, "with_defects": 96.4}, "with boundaries that limit free paths to 20 nm, at 300 K": {"pure": 35.3, "with_defects": 28.1}, "with boundaries that limit free paths to 100 nm, at 300 K": {"pure": 112, "with_defects": 63.1}, "with boundaries that limit free paths to 1000 nm, at 300 K": {"pure": 305, "with_defects": 103}}, "below_which_half_of_the_heat_is_carried_by_relaxation_times_at_300_K": {"frequency_THz": {"pure": 5.9}, "free_path_nm": {"pure": 550}}, "mean_scattering_rates_of_phonons_at_300_K_per_ns": {"1.5 THz": {"by_the_defects": 0.31, "by_their_mass_alone": 0.00071, "by_their_bonds_alone": 0.31, "in_the_pure_crystal": 2.2}, "2 THz": {"by_the_defects": 1.1, "by_their_mass_alone": 0.0023, "by_their_bonds_alone": 1.1, "in_the_pure_crystal": 4.2}, "3 THz": {"by_the_defects": 10, "by_their_mass_alone": 0.013, "by_their_bonds_alone": 9.3, "in_the_pure_crystal": 6.2}, "4 THz": {"by_the_defects": 280, "by_their_mass_alone": 0.047, "by_their_bonds_alone": 160, "in_the_pure_crystal": 6.6}, "6 THz": {"by_the_defects": 53, "by_their_mass_alone": 0.43, "by_their_bonds_alone": 47, "in_the_pure_crystal": 12}, "8 THz": {"by_the_defects": 88, "by_their_mass_alone": 2.4, "by_their_bonds_alone": 80, "in_the_pure_crystal": 32}}}, "lowest_resonance": {"frequency_THz": 4.3}, "the_guest's_neighbours": [{"to": "4 B", "distance_Å": 2.16, "stretching_constant_eV_per_Å2": -2.0}], "P's_neighbours_in_the_pure_crystal": [{"to": "4 B", "distance_Å": 1.96, "stretching_constant_eV_per_Å2": 10.1}], "principal_stiffnesses_against_moving_that_atom_alone_eV_per_Å2": {"Cl": [6.3, 6.3, 6.3], "P in the pure crystal": [24.1, 24.1, 24.1]}}, "PBEsol": {"mean_conductivity_at_300_K_without_free_carriers_W_per_m_K": {"pure": 475, "1e17 per cm³": 471, "1e18 per cm³": 445, "1e19 per cm³": 338, "1e20 per cm³": 164, "1e21 per cm³": 58.7}, "defects_per_cm3_that_lower_it_by": {"a tenth": 1.8e+18, "half": 3.7e+19}, "with_1e20_defects_per_cm3": {"fall_at_300_K_percent": 66, "added_thermal_resistivity_at_300_K_m_K_per_kW": 4.0, "conductivity_at_300_K_with_part_of_the_scattering_W_per_m_K": {"the change of mass alone": 458, "the change of the bonds alone": 169}, "other_conductivities_W_per_m_K": {"at 200 K": {"pure": 938, "with_defects": 261}, "at 400 K": {"pure": 314, "with_defects": 125}, "at 600 K": {"pure": 187, "with_defects": 89.0}, "with boundaries that limit free paths to 20 nm, at 300 K": {"pure": 33.5, "with_defects": 26.7}, "with boundaries that limit free paths to 100 nm, at 300 K": {"pure": 104, "with_defects": 58.6}, "with boundaries that limit free paths to 1000 nm, at 300 K": {"pure": 280, "with_defects": 96.7}}, "below_which_half_of_the_heat_is_carried_by_relaxation_times_at_300_K": {"frequency_THz": {"pure": 5.5}, "free_path_nm": {"pure": 600}}, "mean_scattering_rates_of_phonons_at_300_K_per_ns": {"1.5 THz": {"by_the_defects": 0.28, "by_their_mass_alone": 0.0008, "by_their_bonds_alone": 0.27, "in_the_pure_crystal": 2.5}, "2 THz": {"by_the_defects": 0.98, "by_their_mass_alone": 0.0026, "by_their_bonds_alone": 0.96, "in_the_pure_crystal": 4.5}, "3 THz": {"by_the_defects": 8.0, "by_their_mass_alone": 0.015, "by_their_bonds_alone": 7.3, "in_the_pure_crystal": 5.9}, "4 THz": {"by_the_defects": 140, "by_their_mass_alone": 0.056, "by_their_bonds_alone": 79, "in_the_pure_crystal": 6.4}, "6 THz": {"by_the_defects": 72, "by_their_mass_alone": 0.61, "by_their_bonds_alone": 64, "in_the_pure_crystal": 13}, "8 THz": {"by_the_defects": 86, "by_their_mass_alone": 2.7, "by_their_bonds_alone": 80, "in_the_pure_crystal": 41}}}, "lowest_resonance": {"frequency_THz": 4.5}, "the_guest's_neighbours": [{"to": "4 B", "distance_Å": 2.15, "stretching_constant_eV_per_Å2": -1.6}], "P's_neighbours_in_the_pure_crystal": [{"to": "4 B", "distance_Å": 1.96, "stretching_constant_eV_per_Å2": 9.5}], "principal_stiffnesses_against_moving_that_atom_alone_eV_per_Å2": {"Cl": [5.9, 5.9, 5.9], "P in the pure crystal": [22.4, 22.4, 22.4]}}}, "agreement": "At 300 K, 1e20 of these defects per cm³ lower the mean conductivity by 66% in r²SCAN, 67% in HSE06 and 66% in PBEsol. So the methods agree closely on the added resistivity, whose largest value is 1.09 times the smallest. Beside that of the P that it replaces, the guest's mean stiffness is 75% lower in r²SCAN, 74% lower in HSE06 and 74% lower in PBEsol. In every method the change of the bonds alone scatters more than that of mass. The lowest resonance is at 4.1 THz in r²SCAN, 4.3 THz in HSE06 and 4.5 THz in PBEsol.", "structure": {"host": {"cell_in_Å": {"r²SCAN": {"a": 4.532}, "HSE06": {"a": 4.516}, "PBEsol": {"a": 4.521}}, "sites_in_r²SCAN": [["B", "4a", 0.0, 0.0, 0.0], ["P", "4c", 0.25, 0.25, 0.25]], "starting_structure": "a measured one from the Crystallography Open Database"}, "the_guest's_place_in_r²SCAN_as_fractions_of_the_cell": [0.25, 0.25, 0.25], "nearby_atoms_in_r²SCAN_in_Å_from_the_guest_with_x_along_a_and_y_in_the_plane_of_a_and_b": [["Cl", 0.0, 0.0, 0.0], ["B", -1.27, -1.27, -1.27], ["B", 1.27, 1.27, -1.27], ["B", 1.27, -1.27, 1.27], ["B", -1.27, 1.27, 1.27], ["P", 2.29, 2.29, 0.02], ["P", -2.29, -2.29, 0.02], ["P", -2.29, 0.02, -2.29], ["P", -0.02, 2.29, -2.29], ["P", 2.29, 0.02, 2.29], ["P", -0.02, -2.29, 2.29], ["P", 2.29, -2.29, -0.02], ["P", 0.02, -2.29, -2.29], ["P", 2.29, -0.02, -2.29], ["P", -2.29, 2.29, -0.02], ["P", -2.29, -0.02, 2.29], ["P", 0.02, 2.29, 2.29]]}, "notes": {"on all the methods": ["These values are for this defect alone, spread at random, with no clusters or precipitates. The higher concentrations may be far more than the crystal can dissolve.", "A charged defect comes with free carriers or with other defects that balance its charge, and their own scattering is left out, as is any heat that carriers conduct. For a shallow dopant, the free carriers can scatter more than the dopant does.", "Spin–orbit coupling is left out.", "In r²SCAN, the added resistivity at 1e20 per cm³ changes by 0.19% without the finest mesh of wavevectors, by relaxation times, and by 4.7% if the second neighbours' own force constants come from the strain alone.", "In the small supercell, one k-point leaves a force of up to 0.17 eV/Å in r²SCAN on the structure that was relaxed with several. So the defect feels its periodic images strongly there, and the other methods' differences from r²SCAN are less sure.", "The pure crystal's own force constants and scattering rates were calculated once beforehand, in 77 core-hours, which the runs below leave out.", "VASP prints its BRMIX warning once in a charged cell's first, rough run, since that starts from neutral atoms' density. That one is harmless."], "on r²SCAN": ["Left free, it lost some of the symmetry of r²SCAN's structure in the small supercell, but gained under 1 meV by that. The single k-point lacks that symmetry too and is the likely cause, so it was relaxed again with the symmetry held, and that is the structure used."], "on HSE06": ["Left free, it lost some of the symmetry of r²SCAN's structure in the small supercell, but gained under 1 meV by that. The single k-point lacks that symmetry too and is the likely cause, so it was relaxed again with the symmetry held, and that is the structure used."]}, "run_times": ["r²SCAN relaxation in VASP (64 atoms): 728 s on 32 vCPUs (AMD EPYC).", "r²SCAN relaxation in VASP, 3 runs (64 to 216 atoms): 25 to 806 s each on 16 vCPUs (AMD EPYC, Intel Xeon).", "r²SCAN force constants in VASP, 3 runs (64 to 216 atoms): 313 to 1,165 s each on 16 vCPUs (AMD EPYC, Intel Xeon).", "the change in the force constants, and the supercell's stability, 4 runs: 1 to 2 s each on 4 vCPUs (AMD EPYC, Intel Xeon).", "the change in the force constants, matched between the supercells, 3 runs: 1 to 2 s each on 4 vCPUs (Intel Xeon).", "the T-matrix, and the Boltzmann equation in phono3py, 3 runs: 275 to 432 s each on 16 vCPUs (AMD EPYC, Intel Xeon).", "the scattering's phase shifts, for any resonances, 3 runs: 70 to 85 s each on 16 vCPUs (AMD EPYC, Intel Xeon).", "HSE06 relaxation in VASP, 2 runs (64 atoms): 98 to 175 s each on 16 vCPUs (AMD EPYC, Intel Xeon).", "HSE06 force constants in VASP (64 atoms): 481 s on 16 vCPUs (AMD EPYC).", "PBEsol relaxation in VASP (64 atoms): 54 s on 16 vCPUs (Intel Xeon).", "PBEsol force constants in VASP (64 atoms): 88 s on 16 vCPUs (AMD EPYC)."]}